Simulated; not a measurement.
{"formula": "Cu2O", "space_group": "Cmcm", "property": "surface energy and band edges", "of": {"face": "(0 1 0)", "termination": "Cu, with O at 0.24 Å beneath it as cut"}, "method": {"name": "r²SCAN on a slab, with HSE06 for the band edges that are marked so", "program": "dft", "known_error": "In our tests on ten faces, ionisation energies were on average 0.4 eV off in HSE06 and 0.8 in r²SCAN, and up to 1.1 and 1.7 too low (MgO), and seven faces' affinities 0.3 and 0.4 eV off on average, and up to 0.9 and 1.2; the surface energy is untested."}, "notes": ["The cut breaks 18.4 Cu–Cu (2.68 Å) bonds per nm², for the two new faces together.", "The Cu–Cu pairs were taken for bonds by their distances alone. Here those atoms are at most weakly bonded to each other, so those pairs are better read as contacts.", "The slab is bare and stoichiometric. A learned potential (PET-OMat) chose its cut and starting positions, from which r²SCAN relaxed it, with its middle held. A reconstruction may have been missed.", "The remaining notes are on the crystal's structure and ground state.", "r²SCAN binds monovalent Cu in oxides too weakly against divalent Cu and the metal, by about 0.1 eV for each Cu atom in our test against measurement. So it makes Cu₂O unstable against CuO and Cu, though the real one is stable.", "r²SCAN puts Cu's and Ag's filled d levels too high, so such a compound's gap is typically 0.8 to 1.5 eV too narrow, and can close."], "caution": "The crystal's structure or ground state is in some doubt; see the notes after the results.", "structure": {"cell": {"a": 3.692, "b": 7.215, "c": 5.888}, "sites": [["Cu", "4a", 0, 0, 0], ["Cu", "4c", 0, 0.311, 0.25], ["O", "4c", 0, 0.8437, 0.25]], "relaxed_in": "r²SCAN", "starting_structure": "a calculated one from the Open Quantum Materials Database", "slab": {"atoms": 36, "thickness_A": 21.6, "surface_cell": {"a": 3.69, "b": 5.89, "gamma": 90.0}}}, "values": {"surface_energy_J_per_m2": 0.3, "ionisation_energy_eV": 4.51, "electron_affinity_eV": 3.79, "ionisation_energy_hse06_eV": 5.19, "electron_affinity_hse06_eV": 3.29, "gap_at_face_eV": 0.72, "tensile_surface_stress_averaged_over_directions_N_per_m": 0.1, "outer_atoms_move_out_from_slab_middle_A": {"Cu": -0.25}}, "measured": ["Measured on Cu2O (cuprite, Pn-3m): electron affinity 3.1 eV (300 K, approximate).", "Measured on Cu2O (Pn-3m): electron affinity 3.1 eV (approximate value).", "Measured on Cu2O (cuprite, Pn-3m): electron affinity 3.2 eV.", "Measured on Cu2O (Pn-3m): ionisation energy 5.15 eV (photoemission threshold).", "Measured on Cu2O (Pn-3m): ionisation energy 5.4 eV."], "ground_state": {"method": "r²SCAN", "program": "dft", "energy_above_hull_meV_per_atom": 120, "magnetic_order": "none"}, "notes_on_the_results": {"notes": ["The remaining notes are on the crystal's structure and ground state.", "Another structure of this formula, a measured one (COD 9007497) in space group Pn-3m, lies 93 meV per atom below the crystal."]}, "run_times": {"this_property": ["The learned potential PET-OMat, first guess at the structure, which DFT may not use (6 atoms): 7 s on 4 vCPUs (Intel Xeon).", "The learned potential PET-OMat, screening and relaxations of candidate slabs, 3 runs (at most 128 atoms): from 97 s (1 face) to 6.7 min (13 faces) on 16 vCPUs (AMD EPYC), summing to 10 min.", "r²SCAN relaxation in a fixed cell, 6 runs (cell with vacuum): from 16 s (24 atoms, 24 k-points, 4 steps) to 1.8 min (84 atoms, 12 k-points, 5 steps) on 16 vCPUs (AMD EPYC), summing to 4.6 min.", "r²SCAN single point, 6 runs: from 12 s (6 atoms, 400 k-points) to 39 s (24 atoms, 40 k-points, cell with vacuum) on 4 vCPUs (AMD EPYC), summing to 2.2 min.", "r²SCAN single point, 6 runs (cell with vacuum): from 14 s (30 atoms, 35 k-points) to 72 s (84 atoms, 24 k-points) on 16 vCPUs (AMD EPYC), summing to 3.2 min.", "r²SCAN single point with band energies, 3 runs (cell with vacuum): from 45 s (36 atoms, 40 k-points, bands at 33 k-points) to 2.5 min (84 atoms, 24 k-points, bands at 21 k-points) on 16 vCPUs (AMD EPYC), summing to 4.1 min.", "r²SCAN single point with band energies, 2 runs (6 atoms, bands at 1 k-point): 6 s (240 k-points) and 6 s (300 k-points) on 4 vCPUs (AMD EPYC).", "HSE06 single point with band energies (6 atoms, 240 k-points, bands at 2 k-points): 17 s on 16 vCPUs (AMD EPYC).", "HSE06 single point, 2 runs (cell with vacuum): 2.9 min (24 atoms, 15 k-points) and 7.2 min (30 atoms, 12 k-points) on 16 vCPUs (AMD EPYC).", "HSE06 single point (60 atoms, 10 k-points, cell with vacuum): 52 min on 32 vCPUs (AMD EPYC).", "Together these used 36 vCPU-hours.", "These runs were for 3 cuts of its faces together."]}}